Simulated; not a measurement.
{"formula": "Ba2PdZn2", "space_group": "C2/m", "property": "Bader charges", "method": {"name": "r²SCAN, with Bader's analysis of the density", "program": "our DFT code", "known_error": "In our tests on over 100 crystals, our DFT code's and VASP's mean charges of an element differed by 0.01 e in the median, and by about 0.3 e at most, in perchlorates, where our DFT code's match a calculation with all the electrons."}, "notes": ["Sites are numbered by element in the order of the structure's list, and are given only where an element's atoms differ by 0.05 e or more.", "A Bader charge is not an oxidation state: in a salt it's usually smaller, and in an alloy it also counts how the atoms share the space.", "Our own script averages the atoms' charges, and gives any maximum of the density on a bond between two like atoms of a non-metal or metalloid to those atoms.", "Electrons between the atoms, as in an electride, count as an atom's unless the density has a maximum there."], "values": {"mean_charges_e": {"Ba": 1.13, "Pd": -1.13, "Zn": -0.56}, "charges_of_unlike_sites_e": {"Ba1": 1.08, "Ba2": 1.18, "Zn1": -0.31, "Zn2": -0.82}, "mean_basin_volumes_Å3": {"Ba": 31.2, "Pd": 30.2, "Zn": 29.3}}, "structure": {"cell": {"a": 12.123, "b": 4.428, "c": 12.264, "beta": 113.3}, "sites": [["Ba", "4i", 0.0889, 0, 0.3889], ["Ba", "4i", 0.2992, 0, 0.8654], ["Pd", "4i", 0.4274, 0, 0.1807], ["Zn", "4i", 0.0364, 0, 0.9099], ["Zn", "4i", 0.3742, 0, 0.3657]], "relaxed_in": "r²SCAN", "starting_structure": "a calculated one from the Alexandria database"}, "ground_state": {"method": "r²SCAN", "program": "our DFT code", "energy_above_hull_meV_per_atom": 30, "magnetic_order": "none"}, "run_times": {"this_property": ["Our DFT code, r²SCAN single point with Bader charges (10 atoms, 288 k-points): 18 s on 16 vCPUs (AMD EPYC)."]}}